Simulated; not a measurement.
{"formula": "Li2MgSi", "space_group": "P-43m", "property": "refractive index and optical absorption", "method": {"name": "r²SCAN by independent particles, moved to HSE06's gap, without excitons, local fields, phonons or spin–orbit coupling", "program": "dft", "known_error": "In our tests on 54 crystals with direct gaps over 1.2 eV, it missed the refractive index measured below the gap by 3% on average, while Abbe numbers were about a quarter too high, and absorption near the edge was often only half the measured."}, "notes": ["Coordinates of k are in the reciprocal axes of the conventional cell.", "The remaining notes are on the crystal's structure and ground state.", "A real form can lie above another if it is made at high pressure or temperature. DFT can also misrank two forms, as r²SCAN puts rutile above anatase, and hcp Co above bcc."], "caution": "Some of these results are doubtful; see the notes after them.", "structure": {"cell": {"a": 6.348}, "sites": [["Li", "1a", 0, 0, 0], ["Li", "3d", 0.5, 0, 0], ["Li", "4e", 0.227, 0.227, 0.227], ["Mg", "1b", 0.5, 0.5, 0.5], ["Mg", "3c", 0, 0.5, 0.5], ["Si", "4e", 0.7526, 0.7526, 0.7526]], "relaxed_in": "r²SCAN", "starting_structure": "a calculated one from the Materials Project"}, "values": {"refractive_index_at_long_wavelengths": 3.84, "electronic_permittivity": 14.7, "refractive_index_at_589_nm": 5.02, "abbe_number": null, "onset_of_direct_absorption_at_1_per_μm_eV": 0.67, "onset_above_band_gap_eV": 0.18, "onset_of_direct_absorption_at_10_per_μm_eV": 2.52, "direct_absorption_at_589_nm_per_μm": 2.5, "efficiency_of_an_ideal_solar_cell_0.5_μm_thick_by_direct_absorption_percent": 10.2}, "ground_state": {"method": "r²SCAN", "program": "dft", "energy_above_hull_meV_per_atom": 7, "magnetic_order": "none"}, "notes_on_the_results": {"notes": ["Every transition is moved up by 0.13 eV, which makes the least direct gap 0.59 eV, as in HSE06. The band gap in HSE06 is 0.49 eV, and without phonons nothing is absorbed between the two.", "The transition across r²SCAN's least direct gap, at a point near k = (0.03, 0.03, 0), is weak: its Kane energy 2|p|²/m is 0.11 eV, as a mean over polarisations. Several states lie at each end, and the Kane energy is summed over those at one end. The first transition at that point whose mean Kane energy is 1 eV or more lies 2.28 eV higher.", "Up to 8 eV, the mean ε₂, smoothed, has peaks of 1.3 at 0.8 eV and 61 at 3.0 eV.", "Light of 589 nm lies above the direct gap, so the index there is the real part of a complex one, which we haven't tested and which can change fast with the wavelength. The index rises by 2.5485 from 656 to 486 nm, for an Abbe number of 1.6, which doesn't count, since the crystal absorbs at or near those wavelengths.", "Sunlight (AM1.5G) offers 66.8 mA/cm² above the band gap of 0.49 eV, of which a film 500 nm thick on a mirror, with no reflection at its front, absorbs 48.4 by direct transitions. With only the radiative loss of a perfect absorber with that gap, a film's efficiency would be 10.2%.", "The onsets share the error of HSE06's gap. In our tests on 27 semiconductors to which it gave under 1 eV, HSE06 missed the measured gap by 0.2 eV on average.", "The remaining notes are on the crystal's structure and ground state.", "The crystal lies 7 meV per atom above another structure of this formula, one from our own calculations in space group P6_3mc.", "In r²SCAN, a gap as narrow as this crystal's is often half the real one, or less."]}, "run_times": {"this_property": ["HSE06 single point with band energies (16 atoms, 54 k-points, bands at 2 k-points): 19 s on 16 vCPUs (AMD EPYC).", "r²SCAN single point with independent-particle optics, 2 runs (16 atoms, 128 k-points): 12 s (1 k-point for the optics, 20 empty bands) and 96 s (53 empty bands) on 4 vCPUs (AMD EPYC).", "Together these used 12 vCPU-minutes."]}}